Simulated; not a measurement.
{"material": "amorphous As₂₀Sb₂₀Se₆₀", "nominal_atomic_percent": {"As": 20.0, "Sb": 20.0, "Se": 60.0}, "how_its_cells_were_made": "A learned potential (a NEP) cooled 6 melts of about 100 atoms (starting temperature 1200 K) at 0.7 K/ps, under 0.3 GPa, and another, PET-MAD, annealed them. VASP, in r²SCAN+rVV10 without spin, then relaxed each glass's atoms and volume at 0 K. The melts were cooled under a load, which was chosen to bring six trial glasses near their measured densities. So fast a quench leaves more disorder than a real glass has, and the composition may really crystallise or unmix.", "cell": "Number 2 of 6. One cell's values scatter about the glass's.", "atoms_in_the_cell": {"As": 20, "Sb": 20, "Se": 60}, "structure": {"method": "A learned potential's quench, last relaxed in r²SCAN+rVV10 by our DFT code.", "cubic_cell_side_angstrom": 14.345, "positions_angstrom": {"As": [[6.26, 1.19, 5.58], [10.95, 10.72, 2.67], [10.23, 12.16, 14.13], [7.12, 8.11, 11.56], [5.8, 6.51, 6.31], [6.2, 3.88, 8.91], [4.27, 8.76, 4.06], [8.83, 9.78, 8.66], [8.9, 13.4, 6.92], [6.26, 14.32, 12.31], [4.06, 1.43, 4.07], [8.25, 8.97, 4.96], [5.0, 12.43, 5.38], [8.06, 11.24, 13.29], [0.93, 12.09, 14.32], [3.83, 8.01, 12.56], [13.83, 13.28, 12.6], [1.36, 7.47, 2.81], [13.38, 10.39, 10.47], [4.04, 4.72, 14.08]], "Sb": [[11.04, 4.93, 11.26], [11.66, 4.95, 0.77], [13.33, 0.17, 2.05], [2.51, 13.16, 11.06], [2.51, 4.84, 6.93], [12.25, 3.59, 5.31], [9.21, 5.61, 6.9], [1.68, 0.46, 6.67], [12.58, 7.5, 4.43], [14.12, 1.25, 10.11], [0.85, 2.97, 0.36], [0.03, 10.19, 7.2], [12.33, 14.01, 6.78], [9.63, 2.25, 8.82], [4.71, 11.2, 9.03], [8.71, 2.89, 3.1], [0.67, 7.38, 10.15], [2.95, 4.19, 10.36], [8.21, 3.6, 13.73], [5.7, 13.78, 1.56]], "Se": [[2.53, 8.95, 0.02], [10.03, 13.92, 8.99], [12.14, 10.78, 8.45], [5.08, 6.91, 14.33], [11.23, 10.05, 0.38], [0.11, 7.65, 7.64], [7.21, 6.9, 4.33], [13.05, 4.75, 12.93], [8.47, 5.06, 9.38], [4.73, 1.86, 1.84], [14.32, 13.45, 5.17], [12.65, 8.16, 11.11], [10.36, 2.66, 0.53], [2.04, 2.5, 4.72], [14.28, 2.22, 7.61], [13.41, 3.51, 2.16], [4.67, 8.63, 6.46], [5.46, 3.85, 11.21], [7.4, 4.64, 1.65], [9.08, 9.47, 12.03], [2.57, 4.54, 1.65], [10.87, 1.41, 5.37], [6.94, 8.41, 9.09], [5.59, 10.75, 3.72], [10.37, 4.82, 3.92], [0.49, 6.16, 4.65], [7.34, 14.25, 3.93], [9.55, 8.71, 2.96], [7.75, 12.67, 11.38], [3.36, 13.48, 3.89], [1.45, 0.69, 1.5], [4.19, 5.34, 4.99], [7.13, 1.63, 8.95], [7.63, 0.36, 0.03], [4.51, 13.12, 13.43], [13.88, 11.99, 1.9], [9.5, 12.56, 2.08], [2.58, 10.56, 10.35], [12.0, 11.85, 11.8], [4.56, 13.77, 9.62], [0.32, 4.84, 9.7], [2.01, 1.77, 11.38], [9.42, 5.87, 13.07], [11.67, 5.03, 7.45], [13.46, 7.94, 1.99], [10.39, 2.37, 11.32], [5.55, 9.73, 12.34], [7.17, 3.34, 5.31], [9.87, 8.29, 6.84], [3.61, 2.74, 8.11], [2.22, 5.32, 12.65], [0.66, 13.38, 9.07], [7.56, 11.4, 7.38], [3.65, 6.32, 8.88], [3.28, 11.53, 6.79], [2.02, 9.57, 3.99], [13.24, 9.97, 4.9], [0.51, 9.85, 13.54], [12.57, 0.49, 13.84], [10.65, 12.23, 5.75]]}}, "density": {"method": "The volume that VASP's r²SCAN+rVV10 gave after the learned potential's quench.", "known_error": "It was about 4% under the measured density in 32 chalcogenide glasses and films.", "g_per_cm3": 4.88}, "thermal_conductivity": {"method": "Calculated by the harmonic theory of Allen and Feldman, in r²SCAN+rVV10 without spin, by our plane-wave PAW DFT code. That relaxed the cell's atoms again at its volume, to 0.003 eV/Å, and found its force constants by perturbation theory, at 300 eV and Γ. They were interpolated to 4×4×4 wavevectors. The long-ranged forces of the Born charges are left out in this cell, where the filled and empty levels at that k-point, which may be a defect's, lie within 0.5 eV, and the levels there are smeared by 0.05 eV. A mode's diffusivity sums its couplings to the others by the heat flux, and we gave that sum's delta function a Gaussian's standard deviation of 0.36 meV, which is four spacings of the lower half of the modes. The modes have Bose–Einstein statistics, and the structure is frozen at every temperature. Anharmonicity, the long free paths of sound waves, any electrons' heat and a film's interfaces are left out.", "known_error": "It usually reads low, and it failed its check on changes. For about 35 chalcogenide glasses and films at room temperature, it gave a median of about 0.75 of the measured value, and 0.6 to 1.15 for eight in ten. Most bulk selenides read about 0.7, as did Ge₂Sb₂Te₅, the best-measured film, while one laboratory's films and two Te-rich glasses mostly read high. It followed the changes among bulk Ge–Ga–Se glasses, but among like tellurides it did worse than assuming none. Other temperatures are unchecked, and many such glasses soften or crystallise below 600 K.", "cautions": ["Some of these results are doubtful; see the notes after them."], "at_300_k_w_per_m_k": 0.159, "along_x_y_and_z_at_300_k_w_per_m_k": [0.164, 0.15, 0.163], "by_temperature_w_per_m_k": {"100 K": 0.145, "150 K": 0.153, "200 K": 0.157, "250 K": 0.158, "300 K": 0.159, "400 K": 0.16, "500 K": 0.161, "600 K": 0.161}, "notes_on_the_results": {"cautions": ["In this cell, some interpolated modes away from Γ are imaginary, and are left out."]}}, "run_times": ["r²SCAN+rVV10 relaxation, perturbation theory and Allen–Feldman sums in our DFT code (100 atoms): 949 s on 16 vCPUs (AMD EPYC)."]}